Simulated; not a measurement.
{"formula": "C11H14ClNO3S", "space_group": "P-1", "property": "Bader charges", "method": {"name": "r²SCAN+rVV10, with Bader's analysis of the density", "program": "our DFT code", "known_error": "In our tests on over 100 crystals, our DFT code's and VASP's mean charges of an element differed by 0.01 e in the median, and by about 0.3 e at most, in perchlorates, where our DFT code's match a calculation with all the electrons."}, "notes": ["Sites are numbered by element in the order of the structure's list, and are given only where an element's atoms differ by 0.05 e or more.", "A Bader charge is not an oxidation state: in a salt it's usually smaller, and in an alloy it also counts how the atoms share the space.", "Our own script averages the atoms' charges, and gives any maximum of the density on a bond between two like atoms of a non-metal or metalloid to those atoms.", "The remaining notes are on the crystal's structure and ground state.", "In a crystal of molecules, the gap in r²SCAN+rVV10 was typically 35 to 45% narrower than by G₀W₀ in our tests."], "structure": {"cell": {"a": 5.782, "b": 10.613, "c": 10.796, "alpha": 67.03, "beta": 80.3, "gamma": 87.93}, "sites": [["C", "2i", 0.0073, 0.0891, 0.2903], ["C", "2i", 0.0073, 0.7059, 0.6668], ["C", "2i", 0.0983, 0.788, 0.7212], ["C", "2i", 0.1397, 0.6793, 0.0947], ["C", "2i", 0.1891, 0.2525, 0.3959], ["C", "2i", 0.2049, 0.0471, 0.352], ["C", "2i", 0.2973, 0.131, 0.4043], ["C", "2i", 0.3924, 0.6858, 0.1196], ["C", "2i", 0.438, 0.2828, 0.0139], ["C", "2i", 0.4189, 0.7964, 0.1749], ["C", "2i", 0.4442, 0.5459, 0.2226], ["H", "2i", 0.0098, 0.66, 0.1865], ["H", "2i", 0.0924, 0.6114, 0.6734], ["H", "2i", 0.1039, 0.778, 0.0179], ["H", "2i", 0.1181, 0.6001, 0.056], ["H", "2i", 0.1884, 0.5722, 0.3743], ["H", "2i", 0.2504, 0.7561, 0.7708], ["H", "2i", 0.2842, 0.9509, 0.3594], ["H", "2i", 0.2565, 0.2799, 0.9996], ["H", "2i", 0.2921, 0.782, 0.2668], ["H", "2i", 0.3903, 0.8964, 0.0974], ["H", "2i", 0.4527, 0.1036, 0.4515], ["H", "2i", 0.4052, 0.203, 0.8009], ["H", "2i", 0.4767, 0.1826, 0.0872], ["H", "2i", 0.4558, 0.3589, 0.0567], ["O", "2i", 0.1181, 0.3619, 0.5787], ["O", "2i", 0.4184, 0.5332, 0.8036], ["O", "2i", 0.5234, 0.3068, 0.5028], ["N", "2i", 0.3137, 0.5103, 0.3526], ["S", "2i", 0.2966, 0.3532, 0.4715], ["Cl", "2i", 0.1145, 0.0153, 0.7733]], "relaxed_in": "r²SCAN+rVV10", "starting_structure": "a measured one from the Crystallography Open Database"}, "values": {"mean_charges_e": {"C": 0.13, "H": 0.08, "O": -1.33, "N": -1.46, "S": 3.17, "Cl": -0.24}, "charges_of_unlike_sites_e": {"C1": 0.04, "C2": 0.01, "C3": 0.03, "C4": -0.04, "C5": -0.2, "C6": 0.03, "C7": 0.0, "C8": 0.07, "C9": -0.02, "C10": -0.02, "C11": 1.48, "H1": 0.03, "H2": 0.12, "H3": 0.02, "H4": 0.03, "H5": 0.51, "H6": 0.12, "H7": 0.1, "H8": 0.02, "H9": 0.02, "H10": 0.01, "H11": 0.09, "H12": 0.02, "H13": 0.0, "H14": 0.05, "O1": -1.39, "O2": -1.22, "O3": -1.37}, "mean_basin_volumes_Å3": {"C": 9.4, "H": 6.3, "O": 17.9, "N": 13.0, "S": 5.5, "Cl": 30.9}}, "ground_state": {"method": "r²SCAN+rVV10", "program": "our DFT code", "energy_above_hull_meV_per_atom": 219, "magnetic_order": "none"}, "notes_on_the_results": {"notes": ["The remaining notes are on the crystal's structure and ground state.", "Its volume ends 8% smaller than in the measured structure from which it began. The calculation leaves out thermal and zero-point expansion."]}, "run_times": {"this_property": ["Our DFT code, r²SCAN+rVV10 single point with Bader charges (62 atoms, 72 k-points): 37 s on 16 vCPUs (AMD EPYC)."]}}